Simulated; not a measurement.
{"formula": "La4AsSe3", "space_group": "Cmmm", "property": "Bader charges", "method": {"name": "r²SCAN+rVV10, with Bader's analysis of the density", "program": "our DFT code", "known_error": "In our tests on over 100 crystals, our DFT code's and VASP's mean charges of an element differed by 0.01 e in the median, and by about 0.3 e at most, in perchlorates, where our DFT code's match a calculation with all the electrons."}, "notes": ["A Bader charge is not an oxidation state: in a salt it's usually smaller, and in an alloy it also counts how the atoms share the space.", "Our own script averages the atoms' charges, and gives any maximum of the density on a bond between two like atoms of a non-metal or metalloid to those atoms.", "Electrons between the atoms, as in an electride, count as an atom's unless the density has a maximum there."], "structure": {"cell": {"a": 8.634, "b": 12.224, "c": 4.314}, "sites": [["La", "4g", 0.2561, 0, 0], ["La", "4j", 0, 0.2536, 0.5], ["As", "2c", 0.5, 0, 0.5], ["Se", "2d", 0, 0, 0.5], ["Se", "4e", 0.25, 0.25, 0]], "relaxed_in": "r²SCAN+rVV10", "starting_structure": "a calculated one from the Alexandria database"}, "values": {"mean_charges_e": {"La": 1.58, "As": -1.83, "Se": -1.49}, "mean_basin_volumes_Å3": {"La": 23.4, "As": 34.4, "Se": 33.2}}, "ground_state": {"method": "r²SCAN+rVV10", "program": "our DFT code", "energy_above_hull_meV_per_atom": 0, "magnetic_order": "none"}, "notes_on_the_results": {"notes": ["The remaining notes are on the crystal's structure and ground state.", "An estimate puts this formula's other structure higher. It rests on a stored DFT result in our DFT code's r²SCAN, shifted by a fit to the scale of our DFT code's r²SCAN+rVV10. Only the shift depends on a structure that a learned potential relaxed."]}, "run_times": {"this_property": ["Our DFT code, r²SCAN+rVV10 single point with Bader charges (8 atoms, 384 k-points): 34 s on 4 vCPUs (AMD EPYC)."]}}